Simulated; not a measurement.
{"formula": "BaY2Se4", "space_group": "Cmcm", "property": "dielectric response", "method": {"name": "r²SCAN perturbation theory for the field, and r²SCAN+rVV10 finite displacements for the vibrations, at 0 K", "program": "dft", "known_error": "In our tests against measurements, in r²SCAN, electronic permittivities of main-group and closed-shell compounds were typically 4% too high (65 crystals), and static ones under 20 were 4% off (85, mostly measured at room temperature)."}, "notes": ["In our tests on crystals that have gaps under 1.5 eV and no Pb or Bi, the electronic permittivity was up to 40% off.", "The indices and the reflectance, at normal incidence, hold well below the gap and above the vibrations, and the polarisability is by Clausius and Mossotti's relation. A single permittivity is a mean over directions, and the single index and the reflectance follow from the mean electronic permittivity. The principal indices are listed lowest first, and the birefringence is their spread.", "Tensors have x along a and y in the plane of a and b, and a Born tensor is that of the atom at its site's listed position, with a row for each direction of the field. An element's sites are numbered in the structure's order.", "The listed frequencies are harmonic, at Γ and transverse, with each degenerate set given once. Stability away from Γ wasn't calculated.", "The remaining notes are on the crystal's structure and ground state.", "The gap in r²SCAN+rVV10 is typically 20 to 30% too narrow, by our tests."], "caution": "The crystal's structure or ground state is in some doubt; see the notes after the results.", "values": {"static_permittivity": 16.0, "electronic_permittivity": 6.26, "ionic_permittivity": 9.78, "refractive_index": 2.5, "principal_refractive_indices": [2.487, 2.488, 2.532], "birefringence": 0.046, "reflectance_below_the_gap": 0.184, "electronic_polarisability_Å3_per_formula_unit": 30.7, "static_permittivity_tensor": [[16.5, 0, 0], [0, 14.4, 0], [0, 0, 17.2]], "electronic_permittivity_tensor": [[6.41, 0, 0], [0, 6.18, 0], [0, 0, 6.19]], "born_charges_e": [{"site": "Ba", "mean": 2.71, "tensor": [[2.62, 0, 0], [0, 3.01, 0], [0, 0, 2.52]]}, {"site": "Y", "mean": 3.86, "tensor": [[4.17, 0, 0], [0, 3.62, 0.35], [0, 0.48, 3.79]]}, {"site": "Se1", "mean": -2.7, "tensor": [[-3.49, 0, 0], [0, -2.8, 0.64], [0, 0.68, -1.82]]}, {"site": "Se2", "mean": -2.7, "tensor": [[-1.67, 0, 0], [0, -2.43, 0], [0, 0, -4.01]]}, {"site": "Se3", "mean": -2.52, "tensor": [[-2.91, 0, 0], [0, -2.51, -0.12], [0, -0.08, -2.14]]}], "infrared_active_frequencies_cm-1": [29, 68, 73, 79, 91, 98, 106, 112, 137, 141, 151, 152, 163, 165, 176, 179, 200, 228], "permittivity_that_each_adds": [1.39, 0.33, 0.16, 0.67, 0.0, 0.15, 0.24, 0.39, 0.52, 0.83, 0.06, 2.31, 1.08, 0.03, 0.25, 0.46, 0.91, 0.0], "other_optical_frequencies_cm-1": [46, 54, 61, 74, 88, 89, 91, 113, 121, 132, 134, 136, 150, 154, 155, 156, 158, 182, 196, 206, 232], "highest_polar_longitudinal_frequency_cm-1": 255}, "structure": {"cell": {"a": 4.185, "b": 13.632, "c": 14.139}, "sites": [["Ba", "4c", 0, 0.1102, 0.25], ["Y", "8f", 0, 0.3651, 0.0666], ["Se", "4a", 0, 0, 0], ["Se", "4c", 0, 0.4352, 0.25], ["Se", "8f", 0, 0.2681, 0.6124]], "relaxed_in": "r²SCAN+rVV10", "starting_structure": "a calculated one from the Alexandria database"}, "ground_state": {"method": "r²SCAN+rVV10", "program": "dft", "energy_above_hull_meV_per_atom": 27, "magnetic_order": "none"}, "notes_on_the_results": {"notes": ["Of the 9.78 that the ions add to the mean permittivity, 2.31 comes from the vibration at 152 cm⁻¹ (kinetic energy 60% Se and 36% Y), 1.39 from that at 29 cm⁻¹ (58% Se, 24% Y and 18% Ba) and 1.08 from that at 163 cm⁻¹ (58% Se and 41% Y). The polar vibrations' mean frequency, weighted by what each adds and taken over inverse squares, is 67 cm⁻¹.", "The lowest optical vibration's kinetic energy is 58% Se, 24% Y and 18% Ba, and the highest one's 64% Se and 33% Y.", "The structure's symmetry forbids piezoelectricity.", "The remaining notes are on the crystal's structure and ground state.", "The crystal lies 27 meV per atom above another structure of this formula, one from the Materials Project in space group Pnma."]}, "run_times": {"this_property": ["r²SCAN+rVV10 finite-difference Γ-point phonons with their ground state (14 atoms, 48 k-points): 2.2 min on 16 vCPUs (Intel Xeon).", "r²SCAN DFPT permittivity and Born charges with their ground state (14 atoms, 48 k-points, further k-points of its own for the field's response): 34 s on 16 vCPUs (AMD EPYC).", "Together these used 44 vCPU-minutes."]}}